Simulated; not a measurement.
{"formula": "Cs2K2HgSb2", "space_group": "R-3m", "property": "effective masses", "method": {"name": "r²SCAN+rVV10 without spin–orbit coupling or phonons, as the bare bands' conductivity masses, averaged over each edge's carriers at 300 K", "program": "The DFT code and BoltzTraP2 26.3.1", "known_error": "In our tests against HSE06 with spin–orbit coupling, r²SCAN's mean masses were 8% off for the electrons of 12 semiconductors and 13% off for the holes of nine, which were mostly too light."}, "notes": ["A carrier's mass is the harmonic mean over directions.", "The distance to the next band is the least at one k-point, among the states within 0.1 eV of the edge.", "Spin–orbit coupling on its heavy atoms can change the masses markedly.", "Coordinates of k are in the reciprocal axes of the conventional cell.", "The remaining notes are on the crystal's structure and ground state.", "Without spin–orbit coupling, a narrow gap in r²SCAN+rVV10 of a compound of Sb, Te, Hg or Tl can be too wide as well as too narrow."], "caution": "Some of these results are doubtful; see the notes after them.", "structure": {"cell": {"a": 6.09, "c": 31.932}, "sites": [["Cs", "6c", 0, 0, 0.2038], ["K", "6c", 0, 0, 0.3801], ["Hg", "3a", 0, 0, 0], ["Sb", "6c", 0, 0, 0.0829]], "relaxed_in": "r²SCAN+rVV10", "starting_structure": "a calculated one from the Open Quantum Materials Database"}, "values": {"electron_mass_mₑ": 0.31, "electron_density_of_states_mass_mₑ": 0.3, "effective_density_of_conduction_states_at_300_K_per_cm3": 4.2e+18, "conduction_bottom_at": "Γ", "distance_to_the_next_conduction_band_eV": 1.13, "hole_mass_mₑ": 1.5, "hole_masses_by_direction_mₑ": {"in the ab plane": 1.8, "along c": 1.1}, "hole_density_of_states_mass_mₑ": 3.7, "effective_density_of_valence_states_at_300_K_per_cm3": 1.8e+20, "valence_top_at": "zone-boundary point k = (0.5, 0, 0.5)", "distance_to_the_next_valence_band_eV": 0.14}, "ground_state": {"method": "r²SCAN+rVV10", "program": "dft", "energy_above_hull_meV_per_atom": 17, "magnetic_order": "none"}, "notes_on_the_results": {"notes": ["With spin–orbit coupling the valence top is at Γ, so the holes' masses may differ from these."]}, "run_times": {"this_property": ["r²SCAN+rVV10 single point with band energies, 2 runs (7 atoms, 32 k-points): 9 s (bands at 3 k-points) and 18 s (bands at 28 k-points) on 4 vCPUs (Intel Xeon).", "r²SCAN+rVV10 single point with band energies, 4 runs (7 atoms, 32 k-points): from 5 s (bands at 165 k-points) to 9 s (bands at 320 k-points) on 16 vCPUs (AMD EPYC), summing to 29 s.", "BoltzTraP2, band interpolation and Boltzmann transport (7 atoms, 3 bands, 317 irreducible k-points): 12 s on 4 vCPUs (Intel Xeon).", "Together these used 10 vCPU-minutes."]}}